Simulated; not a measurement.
{"formula": "Sr3ErRhO6", "space_group": "R-3c", "property": "large polarons", "method": {"name": "r²SCAN, by Fröhlich's model and Feynman's solution of it, from the band masses, the Born charges and the vibrations at Γ", "program": "our DFT code", "known_error": "In our tests on six simple semiconductors and halides, the electrons' coupling lay within 20% of the value that follows from measurements in five (listed by Devreese, arXiv:cond-mat/0004497) and was half of it in CuCl (whose measured phonon we took from memory), and holes, edges of d or f bands and compounds of Pb, Bi or Po weren't tested; none of those tests used our PAW files with 4f in the core."}, "notes": ["With 4f held in the core, the band edges are those of the other electrons, and the real crystal may have a 4f level between them.", "Masses are in electron masses, at the polar phonons' energy from each band edge, and α is the Fröhlich coupling. The model leaves out short-range forces, which can trap a carrier whatever its α.", "Here k is in the reciprocal vectors of the cell that is given.", "The remaining notes are on the crystal's structure and ground state.", "Er is calculated as trivalent, with its 4f electrons held in the core, so their moment and levels are left out. Its PAW file is pslibrary's, regenerated with an added f projector that was set by agreement with VASP.", "The gap in r²SCAN is usually too narrow, but the 4f levels that are left out, above all Pr's and Tb's, can really lie inside a wide gap, and make the real one narrower still."], "values": {"electron_frohlich_coupling": 5.63, "electron_polaron_binding_meV": null, "electron_polaron_mass_m_e": null, "hole_frohlich_coupling": null, "hole_polaron_binding_meV": null, "hole_polaron_mass_m_e": null, "mean_longitudinal_polar_phonon_meV": 52}, "structure": {"cell": {"a": 9.762, "c": 11.264}, "sites": [["Sr", "18e", 0.3694, 0, 0.25], ["Er", "6a", 0, 0, 0.25], ["Rh", "6b", 0, 0, 0], ["O", "36f", 0.022, 0.1778, 0.3863]], "relaxed_in": "r²SCAN", "starting_structure": "a calculated one from the Materials Project"}, "ground_state": {"method": "r²SCAN", "program": "our DFT code", "energy_above_hull_meV_per_atom": 0, "magnetic_order_without_4f_moments": "none"}, "notes_on_the_results": {"notes": ["ε∞ is 4.41 and ε₀ is 13.1, and 1/ε∞ − 1/ε₀, as a mean over directions, is 0.150. The longitudinal polar modes that screen most lie between 30 and 75 meV.", "Electrons, at a point near k = (0.46, 0, 0.22): the conductivity mass is 5.3, and α uses ⟨√m⟩² = 5.2. Summed over the polar modes, α is 5.63, and with a mean phonon of 53 meV the length √(ħ/2mω) is 3.7 Å. The polaron is bound by 327 meV, and its mass is 42. With the band's anisotropy, the coupling adds to the polaron's mass, to first order, as α = 6.91 would in a round band. By direction and band, the masses run from about 2.7 to 15 or more, so one mass stands for them only roughly. The polaron's binding and mass count as no value, since so strongly coupled a carrier may well trap itself and hop, which a large polaron's model doesn't describe. At Γ the conduction bands are within 0.05 eV of this edge, which a parabola with that conductivity mass wouldn't be, so the electrons' values are rough.", "Holes, at Γ: the conductivity mass is 2.0, and α uses ⟨√m⟩² = 2.0. Summed over the polar modes, α is 3.57, and with a mean phonon of 52 meV the length √(ħ/2mω) is 6.0 Å. The polaron is bound by 195 meV, and its mass is 4.8. None of these numbers for the holes counts as a value, since in r²SCAN another valley at the zone-boundary point k = (0.5, 0.5, 0), or a flat stretch of the band, lies within 0.05 eV of their edge, and the model leaves that out.", "Each band within 0.12 eV of an edge is calculated out to 0.4 Å⁻¹ from it, and interpolated smoothly between the calculated directions. The conductivity mass is from the carriers' mean squared speed in those bands, by Boltzmann's weights. Their kT is set to two fifths of the phonons' energy, so that a parabolic band's current would be carried at that energy.", "For the coupling and the range of masses, a band is taken as a parabola in each direction, which understates α and the polaron's mass where it flattens further out. Where it doesn't reach the phonons' energy, the parabola is fitted where it comes nearest to that, and is rough. In the coupling, a split-off band counts by its Boltzmann factor at 300 K, or is left out if it's over 0.04 eV away and flat in some direction. A polaron's mass is the conductivity mass times the factor that Feynman's whole solution gives for the ellipsoid that best fits its band."]}, "run_times": {"this_property": ["Our DFT code, r²SCAN DFPT Γ-point phonons, permittivity and Born charges with their ground state (22 atoms, 54 k-points, 96-point k-mesh for the field's response in a reduced basis): 7.3 min on 16 vCPUs (AMD EPYC).", "Our DFT code, r²SCAN single point with band energies, 2 runs (22 atoms, 32 k-points): 11 s (bands at 56 k-points) and 15 s (bands at 197 k-points) on 16 vCPUs (AMD EPYC).", "Our DFT code, r²SCAN single point with band energies, 3 runs (22 atoms, 32 k-points): from 9 s (bands at 6 k-points) to 27 s (bands at 25 k-points) on 4 vCPUs (AMD EPYC), summing to 49 s.", "Together these used 2.1 vCPU-hours."]}}